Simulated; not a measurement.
{"formula": "Y6Ni2Au", "space_group": "Immm", "property": "electric field gradients and quadrupole couplings", "method": {"name": "r²SCAN", "program": "our DFT code", "known_error": "These runs use's own PAW data, which differ from the ground state's."}, "notes": ["The gradients are for atoms at rest. Vzz is the tensor's principal value of largest size. A coupling is the size of eQVzz/h, for the isotope's tabulated quadrupole moment Q (Stone, IAEA, INDC(NDS)-0833, 2021). A site's number counts its element's sites in the structure's order.", "Spin–orbit coupling is left out, which can move the gradients at and beside Au. In our tests it moved some heavy elements' by next to nothing, and Bi's in Bi₂Se₃ by over half."], "caution": "Some of these results are doubtful; see the notes after them.", "values": {"sites": {"Y1": {"Vzz_1e21_V_per_m2": 5.25, "asymmetry": 0.61}, "Y2": {"Vzz_1e21_V_per_m2": 3.13, "asymmetry": 0.23}, "Y3": {"Vzz_1e21_V_per_m2": -6.69, "asymmetry": 0.32}, "Ni1": {"Vzz_1e21_V_per_m2": 5.04, "asymmetry": 0.88, "isotope": "61Ni", "quadrupole_coupling_size_MHz": 19.8, "highest_NQR_line_MHz": 11.1}, "Ni2": {"Vzz_1e21_V_per_m2": -3.23, "asymmetry": 0.3, "isotope": "61Ni", "quadrupole_coupling_size_MHz": 12.7, "highest_NQR_line_MHz": 6.42}, "Au1": {"Vzz_1e21_V_per_m2": -7.33, "asymmetry": 0.16, "Vzz_axis": "along a", "isotope": "197Au", "quadrupole_coupling_size_MHz": 97.0, "highest_NQR_line_MHz": 48.7}, "Au2": {"Vzz_1e21_V_per_m2": 13.9, "asymmetry": 0.99, "isotope": "197Au", "quadrupole_coupling_size_MHz": 184, "highest_NQR_line_MHz": 106}}}, "structure": {"cell": {"a": 9.373, "b": 9.62, "c": 9.789}, "sites": [["Y", "8l", 0, 0.309, 0.2414], ["Y", "8m", 0.1915, 0, 0.1712], ["Y", "8n", 0.2791, 0.3212, 0], ["Ni", "4g", 0, 0.1517, 0], ["Ni", "4i", 0, 0, 0.3828], ["Au", "2b", 0, 0.5, 0.5], ["Au", "2d", 0.5, 0, 0.5]], "relaxed_in": "r²SCAN", "starting_structure": "a calculated one from the Alexandria database"}, "ground_state": {"method": "r²SCAN", "program": "our DFT code", "energy_above_hull_meV_per_atom": 27, "magnetic_order": "none"}, "notes_on_the_results": {"notes": ["By Löwdin's projections in our DFT code, Au1's d orbitals hold 9.55 electrons, and dxy + dx²−y² − (dxz + dyz)/2 − dz² is −0.01, with z along the axis of Vzz; Au2's d orbitals hold 9.55 electrons, and dxy + dx²−y² − (dxz + dyz)/2 − dz² is 0.00, with z along the axis of Vzz. These counts move charge from anions to cations, so they compare only between sites with like neighbours, and to about 0.03 electron. A positive imbalance makes Vzz more positive, but uneven p orbitals, which aren't counted, often outweigh it.", "The gradient at Au1 and Au2 is less sure than the known error says. Those of linear gold(I) were 11 to 38% too small, and those of square-planar gold(III) up to 1.9 mm/s off, most of all where the measured one is near zero.", "The gradient at Ni1 and Ni2 is less sure than the known error says. In our repeats of gradients over 0.3 × 10²¹ V/m² that passed our other checks, our DFT code's and VASP's sizes differed by over a quarter at 17 of 48 sites of Ni, against 4% of the sites of most other elements.", "At Y1, Y2, Y3, Ni1 and Ni2, a coarser mesh of k-points may change the gradient by up to a quarter, or by 0.04 × 10²¹ V/m² where it is small.", "Where the asymmetry is near 1, Vzz's sign and axis say little."]}, "run_times": {"this_property": ["Our DFT code, r²SCAN single point with electric field gradients (18 atoms, 500 k-points): 1.9 min on 4 vCPUs (Intel Xeon).", "Our DFT code, r²SCAN single point with electric field gradients on a coarser k-mesh as a check (18 atoms, 6×6×6 k-mesh): 92 s on 4 vCPUs (Intel Xeon).", "Our DFT code, r²SCAN single point (18 atoms, 6×6×6 k-mesh): 50 s on 16 vCPUs (AMD EPYC).", "Together these used 27 vCPU-minutes."]}}